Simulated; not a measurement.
{"formula": "Mg12Zn2In5", "space_group": "C2/m", "property": "plasma frequency and Fermi velocity", "method": {"name": "r²SCAN", "program": "The DFT code and BoltzTraP2 26.3.1", "known_error": "In our tests on 28 metals, its plasma frequencies missed the measured ones by 13% in the median and were mostly too high, most of all in the magnets Fe and FeSn, at 1.7 and 2.6 times the measured."}, "notes": ["BoltzTraP2 interpolated the bands from 7410 irreducible k-points. The sums over the Fermi surface are at 300 K, without spin–orbit coupling. The plasma frequency is Drude's, unscreened. All electrons are taken to have one mean free path λ, which isn't calculated. Correlations that make electrons heavier are left out."], "values": {"plasma_frequency_eV": 4.61, "rms_fermi_velocity_1e5_m_per_s": 7.06, "resistivity_times_mean_free_path_1e-16_ohm_m2": 17.7, "lowest_plasma_frequency_eV": 3.93, "highest_plasma_frequency_eV": 5.41, "resistivity_times_mean_free_path_along_best_axis_1e-16_ohm_m2": 13.5, "resistivity_times_mean_free_path_along_worst_axis_1e-16_ohm_m2": 23.0}, "structure": {"cell": {"a": 12.596, "b": 8.909, "c": 7.544, "beta": 90.89}, "sites": [["Mg", "4i", 0.0965, 0, 0.1137], ["Mg", "4i", 0.4461, 0, 0.2728], ["Mg", "8j", 0.1104, 0.2844, 0.3733], ["Mg", "8j", 0.1497, 0.1853, 0.7673], ["Zn", "4g", 0, 0.2845, 0], ["In", "2c", 0, 0, 0.5], ["In", "4i", 0.2398, 0, 0.43], ["In", "4i", 0.3287, 0, 0.9282]], "relaxed_in": "r²SCAN", "starting_structure": "a calculated one from the Alexandria database"}, "ground_state": {"method": "r²SCAN", "program": "dft", "energy_above_hull_meV_per_atom": 85, "magnetic_order": "none"}, "notes_on_the_results": {"notes": ["The plasma frequency is 5.41 eV at 3° from a, 4.36 at 3° from the normal to the ab plane and 3.93 along b, with a root mean square of 4.61. On their own k-mesh, these sums have 0.36 states per eV and atom at the Fermi level.", "The resistivity times λ is 13.5 × 10⁻¹⁶ Ω m² at 3° from a, 19.0 at 3° from the normal to the ab plane and 23.0 along b, with a harmonic mean of 17.7."]}, "run_times": {"this_property": ["r²SCAN single point with band energies, 16 runs (19 atoms, 128 k-points): from 21 s (bands at 55 k-points) to 3.6 min (bands at 1,482 k-points) on 16 vCPUs (Intel Xeon), summing to 29 min.", "BoltzTraP2, band interpolation and Boltzmann transport, 5 runs (19 atoms): from 4 s (8 bands, 55 irreducible k-points) to 46 s (9 bands, 2,783 irreducible k-points) on 4 vCPUs (AMD EPYC), summing to 73 s.", "BoltzTraP2, band interpolation and Boltzmann transport (19 atoms, 9 bands, 7,410 irreducible k-points): 2.4 min on 32 vCPUs (Intel Xeon).", "Together these used 9.2 vCPU-hours."]}}